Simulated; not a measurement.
{"formula": "Cs2BaPu2O7", "space_group": "I4/mmm", "property": "electric field gradients and quadrupole couplings", "method": {"name": "r²SCAN+U (U = 1 eV on Pu)", "program": "dft", "known_error": "In our tests on 74 crystals, none a known magnet or with a U, 83 quadrupole couplings lay typically 10% from the measured ones, but small ones can be far off, and in four salts with nearly degenerate d orbitals Fe's Mössbauer splittings were mostly 1.6 to 3 times too large."}, "notes": ["The gradients are for atoms at rest. Vzz is the tensor's principal value of largest size. A coupling is the size of eQVzz/h, for the isotope's tabulated quadrupole moment Q (Stone, IAEA, INDC(NDS)-0833, 2021). A site's number counts its element's sites in the structure's order.", "Spin–orbit coupling is left out, which can move the gradients at and beside Pu. In our tests it moved some heavy elements' by next to nothing, and Bi's in Bi₂Se₃ by over half.", "The remaining notes are on the crystal's structure and ground state.", "r²SCAN+U can choose the wrong magnetic order, or give one to a crystal that really has none."], "caution": "The crystal's structure or ground state is in some doubt; see the notes after the results.", "structure": {"cell": {"a": 4.379, "c": 23.559}, "sites": [["Cs", "4e", 0, 0, 0.1916], ["Ba", "2a", 0, 0, 0], ["Pu", "4e", 0, 0, 0.4088], ["O", "2b", 0, 0, 0.5], ["O", "4e", 0, 0, 0.3253], ["O", "8g", 0, 0.5, 0.0833]], "relaxed_in": "r²SCAN+U (U = 1 eV on Pu)", "starting_structure": "a calculated one from the Alexandria database"}, "values": {"sites": {"Cs": {"Vzz_1e21_V_per_m2": 2.59, "asymmetry": 0.04, "isotope": "133Cs", "quadrupole_coupling_size_MHz": 0.215, "highest_NQR_line_MHz": 0.046}, "Ba": {"Vzz_1e21_V_per_m2": -2.22, "asymmetry": 0.04, "isotope": "137Ba", "quadrupole_coupling_size_MHz": 12.7, "highest_NQR_line_MHz": 6.34}, "Pu": {"Vzz_1e21_V_per_m2": null}, "O1": {"Vzz_1e21_V_per_m2": 5.53, "asymmetry": 0.08, "Vzz_axis": "along c (towards a neighbouring Pu)", "isotope": "17O", "quadrupole_coupling_size_MHz": 3.42, "highest_NQR_line_MHz": 1.03}, "O2": {"Vzz_1e21_V_per_m2": 3.65, "asymmetry": 0.17, "Vzz_axis": "towards a neighbouring Pu", "isotope": "17O", "quadrupole_coupling_size_MHz": 2.26, "highest_NQR_line_MHz": 0.675}, "O3": {"Vzz_1e21_V_per_m2": 3.2, "asymmetry": 0.35, "Vzz_axis": "at right angles to c (towards a neighbouring Pu)", "isotope": "17O", "quadrupole_coupling_size_MHz": 1.98, "highest_NQR_line_MHz": 0.58}}}, "ground_state": {"method": "r²SCAN+U", "program": "dft", "energy_above_hull_meV_per_atom": 0, "magnetic_order": "antiferromagnetic"}, "notes_on_the_results": {"notes": ["In 10²¹ V/m², Vzz comes out as +12.6 (asymmetry 0.63) at Pu. That isn't given as a value, since the f shell may be partly filled, and this calculation can't be relied on for which of its orbitals are filled.", "By Löwdin's projections, O1's p orbital along the axis of Vzz holds 1.47 electrons, and the two across it 1.65 each on average; O2's p orbital along the axis of Vzz holds 1.48 electrons, and the two across it 1.62 each on average; O3's p orbital along the axis of Vzz holds 1.53 electrons, and the two across it 1.65 each on average. These counts move charge from anions to cations, so they compare only between sites with like neighbours, and to about 0.03 electron. In our tests an imbalance of under 0.2 electron followed the gradient poorly.", "The gradients are those of the magnetic state, whose order, uneven filling of the orbitals or slight distortion can give a site a gradient or an asymmetry that the structure's symmetry forbids. Where it makes a site's atoms differ, the largest is given. Vzz runs from +2.60 to +3.20 at O3. An NQR line leaves out the hyperfine field of that order, which would split it.", "The remaining notes are on the crystal's structure and ground state.", "The ground state's moments on plutonium are the spins alone, without the orbital moments that spin–orbit coupling brings. The real moments on plutonium, and their order, may be quite different, or they may vanish.", "An order of the f orbitals shifts atoms by up to 0.04 Å, which is averaged out in the structure that is given.", "The electrons with a U may settle in several states, and the search for others didn't end, so a lower one may have been missed."]}, "run_times": {"this_property": ["r²SCAN+U single point with electric field gradients (48 atoms, 48 k-points, spin-polarised): 1.7 min on 16 vCPUs (Intel Xeon).", "r²SCAN+U single point (48 atoms, 48 k-points, spin-polarised): 95 s on 16 vCPUs (AMD EPYC).", "Together these used 52 vCPU-minutes."]}}